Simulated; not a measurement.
{"subject": "A step of wet etching: the Si–N bond of Si(NH₂)₂(OH)–NHSiH₃, attacked in water by H₃PO₄, with 2 further water molecules", "context": "The cluster is a free molecule that stands for one site of silicon nitride, with no lattice to hold it. The etchant is met in hot phosphoric acid. Clusters and etchants are crossed systematically, so this needn't be a workable etch, and one step's rate isn't a film's etch rate.", "cluster_smiles": "N[Si:1](N)(O)[NH:2][SiH3]", "etchant_smiles": "[OH:3]P(O)(O)=O", "numbered_atoms": "1 is the centre, 2 leaves it, and 3 or an atom like it attacks. Protons on N, O, S and halogens are free to move, so the names are of the starting forms.", "total_charge": 0, "method": {"search": "A learned potential (OrbMol-v2), with a correction for the solvent that we fitted to DFT, searched at random for the complexes, intermediates and saddles, with protons passing directly or by way of the other molecules. It kept only paths on which the named etchant breaks the named bond, though a water may bind the centre too, and which leave the cluster's other bonds whole. So an attack by another of the molecules, on another bond or on a capping group may be faster. Most of that search ran on a quicker network that we taught to copy the potential, which then refined the lowest. All structures are closed shells, so no path by way of radicals, or of the solid's own electrons and holes, was searched.", "structures_and_vibrations": "B3LYP-D4 in PySCF, in a C-PCM continuum of water with SMD's radii (but at least 2 Å for metals), then converged the lowest candidates, followed each saddle downhill to both its ends by relaxations in short steps, and gave the vibrations, by differences of its forces. Its basis is def2-SVP on H to F, and def2-TZVP on heavier atoms without the main groups' f functions, with diffuse functions on N, chalcogens and halogens. Every structure, vibration and energy here is from DFT or beyond. ", "energies": "Final energies are single points by PySCF, in the def2-TZVPD basis with density fitting, in SMD's continuum of water at 25 °C, with SMD18's radii for Br and I and at least 2 Å for each metal. Elements past Kr have def2's scalar-relativistic core potentials, and there is no other relativity, no spin–orbit coupling and no counterpoise correction. The second continuum is C-PCM, with 1.2 times the van der Waals radii (1.32 Å for H, and at least 2.4 Å for metals) and no surface tensions. The values in a vacuum are on the same structures. There most ions with two or more negative charges don't bind their last electrons, which only the basis holds in. CCSD(T) is a composite estimate of its basis limit in a vacuum, with ωB97M-V's solvation energy added: Hartree–Fock in quadruple zeta, MP2's correlation extrapolated from triple and quadruple zeta (both by PySCF), and Psi4's DLPNO-CCSD(T) less its local MP2 in triple zeta, with its normal cut-offs, but for a tight one on pairs and looser ones on triples. The bases are jun-cc-pV(n+d)Z for H, B to F and Al to Cl, cc-pwCVnZ for the d block, and aug-cc-pwCVnZ less its highest diffuse shell for the heavier p block, with core potentials from Cu on. The d block's outer cores and the heavier p block's d shells are correlated, and other cores are frozen. On 14 small reactions of ours, the local approximation was 0.014 eV (0.6% of their mean size) from canonical CCSD(T) on average, and at most 0.04 eV (3%), and bound every complex a little too weakly.", "charges_and_bond_orders": "Charges, Wiberg's bond orders (both in intrinsic atomic orbitals) and frontier levels are ωB97M-V's in SMD. Atoms are numbered by their lines in that point's own structure, and angles are in degrees.", "free_energies": "A free energy adds to each method's energy the zero-point and thermal terms of a rigid rotor and harmonic oscillator, with Grimme's free-rotor entropy for soft modes, at 1 mol/L. Each state is the lowest arrangement that was found for it, with no symmetry number or entropy of conformers, so values are for one bond. Changes of conformer and of hydrogen bonds, the moves of protons away from an intermediate's centre or within the reactants' and products' complexes, and a metal's uptake of water are all taken to be fast.", "barriers_and_rates": "The barrier is the largest rise in free energy along the path, from the separate reactants, their complex, or any intermediate that is reached before that rise's top. B3LYP-D4, with estimated thermal terms, judges which minima off the path are so reached. But where such a minimum seemed deep enough to raise the barrier, and its way in lay within about 30 kJ/mol of that top, ωB97M-V at 25 °C settles it for all methods. Every method's barrier is along the path that is lowest by ωB97M-V, which needn't be its own lowest. Rates are Eyring's, with no tunnelling or recrossing. The continuum is that of pure water at 25 °C at every temperature, which is a rough stand-in for a hot or concentrated bath, and its own entropy is counted in the energy. Bringing molecules together costs a gas's entropy here, so a barrier from the separate reactants probably grows too fast with temperature, by roughly 15 kJ/mol in 100 K, and these rates give no reliable activation energy."}, "known_errors": "These calculations missed their check against measurements, in every method. On 31 measured rates of molecules in water, ωB97M-V's barriers are 13 kJ/mol (17%) off on average, which is over a hundredfold in rate. It orders 49 of 53 clearly different pairs of molecules' rates rightly, but its differences are about as far off as the measured ones are large. Against 19 etch rates of Si, Ge and their compounds, each taken as one site's barrier, it's 27 kJ/mol (30%) off, and orders only 16 of 21 clear pairs rightly, so it doesn't predict selectivities. Its 22 activation energies are 30 kJ/mol (51%) too low on average. No molecule tested an oxidation, fluoride's attack on Si, or any bond of Si or Ge but Si–O, and nothing tested HfO₂, ZrO₂, a low-k film or any III–V compound but AlN. For Si–N bonds, ωB97M-V's barriers are 38 kJ/mol (40%) too low on average against six etch rates of silicon nitride, and they wrongly make it faster than silica in dilute HF. In our own tests, three new searches in place of the one, with an earlier and less thorough way of following them up, moved 102 barriers by 4 kJ/mol (6%) on average, 13 of them by over 10, and by at most 26. Converging and vibrating the structures again in a triple-zeta basis on every atom moved 21 smaller cases' barriers by 1.2 kJ/mol (1.4%) on average, and by at most 4. The forces leave out the grid's response. Adding it, on a finer grid, moved 34 structures' free energies by 0.3 kJ/mol on average (0.4% of a typical barrier), and by at most 3.", "separate_reactants": {"about": "The zero of every level is the cluster alone at 1 mol/L, and the etchant together with its waters at 1 mol/L, each in the continuum. The etchant's waters are arranged as in a further search, for forms with fewer hydrogen bonds, whose softer vibrations lower the free energy. ", "cluster": {"centre": "Si2", "centre's_charge": 1.8, "centre's_neighbours": [{"atoms": "Si2–N5", "group": "NH(Si), which leaves", "length_ang": 1.723, "bond_order": 0.75, "charge": -1.21, "hydrogen_bonds_accepted": 0}, {"atoms": "Si2–N1", "group": "NH₂", "length_ang": 1.705, "bond_order": 0.84, "charge": -1.05, "hydrogen_bonds_accepted": 0, "angle_from_the_leaving_atom": 107}, {"atoms": "Si2–N3", "group": "NH₂", "length_ang": 1.713, "bond_order": 0.81, "charge": -1.06, "hydrogen_bonds_accepted": 0, "angle_from_the_leaving_atom": 121}, {"atoms": "Si2–O4", "group": "OH", "length_ang": 1.667, "bond_order": 0.7, "charge": -0.92, "hydrogen_bonds_accepted": 0, "angle_from_the_leaving_atom": 100}], "highest_filled_eV": -9.376, "lowest_empty_eV": 0.776}, "etchant_with_its_waters": {"molecules": "H₃PO₄ + 2 H₂O", "highest_filled_eV": -11.094}}, "mechanism": "associative: the centre takes a new group, and the bond breaks afterwards", "lowest_path_found": [{"point": "the reactants' complex", "molecules": "Si₂H₁₀N₃O⁺ + H₂PO₄⁻ + 2 H₂O", "free_energy_at_25_C_kJ_per_mol": {"ωB97M-V": -17.6, "PBE0-D3(BJ)": -28.2, "r²SCAN-D4": -27.9, "LC-ωPBE-D3(BJ)": -22.5, "ωB97M-V in C-PCM": -13.3}, "energy_without_thermal_terms_by_ωB97M-V_kJ_per_mol": -93.1, "centre": "Si2", "centre's_charge": 1.82, "centre's_neighbours": [{"atoms": "Si2–N5", "group": "NH(Si), which leaves", "length_ang": 1.696, "bond_order": 0.83, "charge": -1.2, "hydrogen_bonds_accepted": 0}, {"atoms": "Si2–N1", "group": "NH₂", "length_ang": 1.681, "bond_order": 0.89, "charge": -1.04, "hydrogen_bonds_accepted": 0, "angle_from_the_leaving_atom": 113}, {"atoms": "Si2–N3", "group": "NH₃", "length_ang": 1.85, "bond_order": 0.53, "charge": -0.8, "hydrogen_bonds_accepted": 0, "angle_from_the_leaving_atom": 101}, {"atoms": "Si2–O4", "group": "OH", "length_ang": 1.623, "bond_order": 0.81, "charge": -0.93, "hydrogen_bonds_accepted": 0, "angle_from_the_leaving_atom": 119}]}, {"point": "saddle 1", "what": "Between the two ends of its descents, Si2–O11 forms and H29 moves from O10 to N1.", "unstable_mode_per_cm": "90i", "that_mode_mostly_changes": ["Si2–O11"], "free_energy_at_25_C_kJ_per_mol": {"ωB97M-V": 10.9, "PBE0-D3(BJ)": 4.8, "r²SCAN-D4": 2.7, "LC-ωPBE-D3(BJ)": 6.5, "ωB97M-V in C-PCM": 19.9}, "energy_without_thermal_terms_by_ωB97M-V_kJ_per_mol": -80.6, "centre": "Si2", "centre's_charge": 1.81, "centre's_neighbours": [{"atoms": "Si2–N5", "group": "NH(Si), which leaves", "length_ang": 1.693, "bond_order": 0.86, "charge": -1.17, "hydrogen_bonds_accepted": 0}, {"atoms": "Si2–N1", "group": "NH₂", "length_ang": 1.729, "bond_order": 0.76, "charge": -1.0, "hydrogen_bonds_accepted": 1, "angle_from_the_leaving_atom": 118}, {"atoms": "Si2–N3", "group": "NH₃", "length_ang": 1.895, "bond_order": 0.5, "charge": -0.77, "hydrogen_bonds_accepted": 0, "angle_from_the_leaving_atom": 98}, {"atoms": "Si2–O4", "group": "OH", "length_ang": 1.634, "bond_order": 0.78, "charge": -0.89, "hydrogen_bonds_accepted": 1, "angle_from_the_leaving_atom": 125}, {"atoms": "Si2–O11", "group": "O(P)", "length_ang": 2.452, "bond_order": 0.15, "charge": -1.01, "hydrogen_bonds_accepted": 1, "angle_from_the_leaving_atom": 77}]}, {"point": "intermediate 1", "what": "an adduct", "molecules": "Si₂H₁₂PN₃O₅ + 2 H₂O", "free_energy_at_25_C_kJ_per_mol": {"ωB97M-V": -58.5, "PBE0-D3(BJ)": -63.4, "r²SCAN-D4": -67.5, "LC-ωPBE-D3(BJ)": -65.5, "ωB97M-V in C-PCM": -40.3}, "energy_without_thermal_terms_by_ωB97M-V_kJ_per_mol": -157.4, "centre": "Si2", "centre's_charge": 1.79, "centre's_neighbours": [{"atoms": "Si2–N5", "group": "NH(Si), which leaves", "length_ang": 1.718, "bond_order": 0.82, "charge": -1.18, "hydrogen_bonds_accepted": 0}, {"atoms": "Si2–N1", "group": "NH₃", "length_ang": 1.962, "bond_order": 0.46, "charge": -0.76, "hydrogen_bonds_accepted": 0, "angle_from_the_leaving_atom": 91}, {"atoms": "Si2–N3", "group": "NH₃", "length_ang": 1.969, "bond_order": 0.44, "charge": -0.76, "hydrogen_bonds_accepted": 0, "angle_from_the_leaving_atom": 92}, {"atoms": "Si2–O4", "group": "OH", "length_ang": 1.66, "bond_order": 0.73, "charge": -0.9, "hydrogen_bonds_accepted": 1, "angle_from_the_leaving_atom": 124}, {"atoms": "Si2–O7", "group": "O(P)", "length_ang": 1.677, "bond_order": 0.64, "charge": -1.0, "hydrogen_bonds_accepted": 0, "angle_from_the_leaving_atom": 120}]}, {"point": "saddle 2", "what": "Between the two ends of its descents, Si2–O7 forms.", "unstable_mode_per_cm": "161i", "that_mode_mostly_changes": ["Si2–O7"], "free_energy_at_25_C_kJ_per_mol": {"ωB97M-V": -23.0, "PBE0-D3(BJ)": -22.8, "r²SCAN-D4": -26.4, "LC-ωPBE-D3(BJ)": -28.7, "ωB97M-V in C-PCM": -11.2}, "energy_without_thermal_terms_by_ωB97M-V_kJ_per_mol": -117.8, "centre": "Si2", "centre's_charge": 1.76, "centre's_neighbours": [{"atoms": "Si2–N5", "group": "NH(Si), which leaves", "length_ang": 1.743, "bond_order": 0.7, "charge": -1.21, "hydrogen_bonds_accepted": 0}, {"atoms": "Si2–N1", "group": "NH₃", "length_ang": 1.941, "bond_order": 0.47, "charge": -0.74, "hydrogen_bonds_accepted": 0, "angle_from_the_leaving_atom": 95}, {"atoms": "Si2–N3", "group": "NH₃", "length_ang": 1.955, "bond_order": 0.46, "charge": -0.75, "hydrogen_bonds_accepted": 0, "angle_from_the_leaving_atom": 94}, {"atoms": "Si2–O4", "group": "OH", "length_ang": 1.7, "bond_order": 0.67, "charge": -0.88, "hydrogen_bonds_accepted": 1, "angle_from_the_leaving_atom": 105}, {"atoms": "Si2–O7", "group": "O(P)", "length_ang": 2.258, "bond_order": 0.23, "charge": -1.07, "hydrogen_bonds_accepted": 0, "angle_from_the_leaving_atom": 167}, {"atoms": "Si2–O10", "group": "O(P)", "length_ang": 1.755, "bond_order": 0.56, "charge": -1.0, "hydrogen_bonds_accepted": 0, "angle_from_the_leaving_atom": 97}]}, {"point": "intermediate 2", "what": "an adduct", "molecules": "Si₂H₁₂PN₃O₅ + 2 H₂O", "free_energy_at_25_C_kJ_per_mol": {"ωB97M-V": -37.1, "PBE0-D3(BJ)": -39.2, "r²SCAN-D4": -41.7, "LC-ωPBE-D3(BJ)": -45.6, "ωB97M-V in C-PCM": -25.9}, "energy_without_thermal_terms_by_ωB97M-V_kJ_per_mol": -133.4, "centre": "Si2", "centre's_charge": 1.75, "centre's_neighbours": [{"atoms": "Si2–N5", "group": "NH(Si), which leaves", "length_ang": 1.786, "bond_order": 0.65, "charge": -1.17, "hydrogen_bonds_accepted": 1}, {"atoms": "Si2–N1", "group": "NH₃", "length_ang": 1.965, "bond_order": 0.45, "charge": -0.74, "hydrogen_bonds_accepted": 0, "angle_from_the_leaving_atom": 92}, {"atoms": "Si2–N3", "group": "NH₃", "length_ang": 1.968, "bond_order": 0.44, "charge": -0.75, "hydrogen_bonds_accepted": 0, "angle_from_the_leaving_atom": 93}, {"atoms": "Si2–O4", "group": "OH", "length_ang": 1.706, "bond_order": 0.63, "charge": -0.93, "hydrogen_bonds_accepted": 0, "angle_from_the_leaving_atom": 98}, {"atoms": "Si2–O7", "group": "O(P)", "length_ang": 1.852, "bond_order": 0.47, "charge": -1.02, "hydrogen_bonds_accepted": 0, "angle_from_the_leaving_atom": 92}, {"atoms": "Si2–O10", "group": "O(P)", "length_ang": 1.872, "bond_order": 0.46, "charge": -1.02, "hydrogen_bonds_accepted": 0, "angle_from_the_leaving_atom": 167}]}, {"point": "saddle 3", "what": "Between the two ends of its descents, H28 moves from O9 to O13 and H29 moves from O13 to N5.", "unstable_mode_per_cm": "670i", "that_mode_mostly_changes": ["O9–H28", "O13–H28", "N5–H29", "O13–H29"], "free_energy_at_25_C_kJ_per_mol": {"ωB97M-V": -12.5, "PBE0-D3(BJ)": -25.3, "r²SCAN-D4": -31.8, "LC-ωPBE-D3(BJ)": -27.3, "ωB97M-V in C-PCM": -0.3}, "energy_without_thermal_terms_by_ωB97M-V_kJ_per_mol": -101.6, "centre": "Si2", "centre's_charge": 1.75, "centre's_neighbours": [{"atoms": "Si2–N5", "group": "NH(Si), which leaves", "length_ang": 1.847, "bond_order": 0.59, "charge": -1.1, "hydrogen_bonds_accepted": 1}, {"atoms": "Si2–N1", "group": "NH₃", "length_ang": 2.0, "bond_order": 0.44, "charge": -0.76, "hydrogen_bonds_accepted": 0, "angle_from_the_leaving_atom": 175}, {"atoms": "Si2–N3", "group": "NH₃", "length_ang": 1.956, "bond_order": 0.45, "charge": -0.76, "hydrogen_bonds_accepted": 0, "angle_from_the_leaving_atom": 91}, {"atoms": "Si2–O4", "group": "OH", "length_ang": 1.704, "bond_order": 0.64, "charge": -0.92, "hydrogen_bonds_accepted": 0, "angle_from_the_leaving_atom": 90}, {"atoms": "Si2–O7", "group": "O(P)", "length_ang": 1.823, "bond_order": 0.49, "charge": -1.03, "hydrogen_bonds_accepted": 0, "angle_from_the_leaving_atom": 93}, {"atoms": "Si2–O11", "group": "O(P)", "length_ang": 1.82, "bond_order": 0.49, "charge": -1.03, "hydrogen_bonds_accepted": 0, "angle_from_the_leaving_atom": 98}], "other_changing_bonds": [{"atoms": "N5–H29", "length_ang": 1.477, "bond_order": 0.28}, {"atoms": "O9–H28", "length_ang": 1.29, "bond_order": 0.35}, {"atoms": "O13–H28", "length_ang": 1.138, "bond_order": 0.49}, {"atoms": "O13–H29", "length_ang": 1.1, "bond_order": 0.56}]}, {"point": "intermediate 3", "what": "an adduct", "molecules": "Si₂H₁₂PN₃O₅ + 2 H₂O", "free_energy_at_25_C_kJ_per_mol": {"ωB97M-V": -53.4, "PBE0-D3(BJ)": -56.0, "r²SCAN-D4": -57.8, "LC-ωPBE-D3(BJ)": -65.2, "ωB97M-V in C-PCM": -32.9}, "energy_without_thermal_terms_by_ωB97M-V_kJ_per_mol": -155.1, "centre": "Si2", "centre's_charge": 1.76, "centre's_neighbours": [{"atoms": "Si2–N5", "group": "NH₂(Si), which leaves", "length_ang": 1.935, "bond_order": 0.47, "charge": -0.94, "hydrogen_bonds_accepted": 0}, {"atoms": "Si2–N1", "group": "NH₃", "length_ang": 1.954, "bond_order": 0.47, "charge": -0.75, "hydrogen_bonds_accepted": 0, "angle_from_the_leaving_atom": 88}, {"atoms": "Si2–N3", "group": "NH₃", "length_ang": 1.949, "bond_order": 0.46, "charge": -0.75, "hydrogen_bonds_accepted": 0, "angle_from_the_leaving_atom": 89}, {"atoms": "Si2–O4", "group": "OH", "length_ang": 1.702, "bond_order": 0.64, "charge": -0.92, "hydrogen_bonds_accepted": 0, "angle_from_the_leaving_atom": 94}, {"atoms": "Si2–O7", "group": "O(P)", "length_ang": 1.788, "bond_order": 0.53, "charge": -1.04, "hydrogen_bonds_accepted": 0, "angle_from_the_leaving_atom": 88}, {"atoms": "Si2–O10", "group": "O(P)", "length_ang": 1.785, "bond_order": 0.53, "charge": -1.04, "hydrogen_bonds_accepted": 0, "angle_from_the_leaving_atom": 167}]}, {"point": "saddle 4", "what": "Between the two ends of its descents, Si2–N5 breaks.", "unstable_mode_per_cm": "60i", "that_mode_mostly_changes": ["Si2–N5"], "free_energy_at_25_C_kJ_per_mol": {"ωB97M-V": -29.6, "PBE0-D3(BJ)": -33.2, "r²SCAN-D4": -35.2, "LC-ωPBE-D3(BJ)": -35.6, "ωB97M-V in C-PCM": -20.3}, "energy_without_thermal_terms_by_ωB97M-V_kJ_per_mol": -113.6, "centre": "Si2", "centre's_charge": 1.83, "centre's_neighbours": [{"atoms": "Si2–N5", "group": "NH₂(Si), which leaves", "length_ang": 3.279, "bond_order": 0, "charge": -1.03, "hydrogen_bonds_accepted": 0}, {"atoms": "Si2–N1", "group": "NH₃", "length_ang": 1.89, "bond_order": 0.5, "charge": -0.77, "hydrogen_bonds_accepted": 0, "angle_from_the_leaving_atom": 70}, {"atoms": "Si2–N3", "group": "NH₃", "length_ang": 1.837, "bond_order": 0.56, "charge": -0.8, "hydrogen_bonds_accepted": 0, "angle_from_the_leaving_atom": 164}, {"atoms": "Si2–O4", "group": "OH", "length_ang": 1.656, "bond_order": 0.75, "charge": -0.89, "hydrogen_bonds_accepted": 0, "angle_from_the_leaving_atom": 79}, {"atoms": "Si2–O7", "group": "O(P)", "length_ang": 1.718, "bond_order": 0.63, "charge": -1.01, "hydrogen_bonds_accepted": 0, "angle_from_the_leaving_atom": 70}, {"atoms": "Si2–O11", "group": "O(P)", "length_ang": 1.769, "bond_order": 0.57, "charge": -1.02, "hydrogen_bonds_accepted": 0, "angle_from_the_leaving_atom": 94}]}, {"point": "the products' complex", "molecules": "SiH₇PN₂O₅ + SiH₅N + 2 H₂O", "free_energy_at_25_C_kJ_per_mol": {"ωB97M-V": -44.4, "PBE0-D3(BJ)": -54.6, "r²SCAN-D4": -58.1, "LC-ωPBE-D3(BJ)": -49.3, "ωB97M-V in C-PCM": -39.9}, "energy_without_thermal_terms_by_ωB97M-V_kJ_per_mol": -121.1, "centre": "Si2", "centre's_charge": 1.89, "centre's_neighbours": [{"atoms": "Si2–N5", "group": "NH₂(Si), which leaves", "length_ang": 4.236, "bond_order": 0, "charge": -0.99, "hydrogen_bonds_accepted": 1}, {"atoms": "Si2–N1", "group": "NH₃", "length_ang": 1.842, "bond_order": 0.53, "charge": -0.81, "hydrogen_bonds_accepted": 0}, {"atoms": "Si2–N3", "group": "NH₂", "length_ang": 1.67, "bond_order": 0.9, "charge": -1.05, "hydrogen_bonds_accepted": 0}, {"atoms": "Si2–O4", "group": "OH", "length_ang": 1.609, "bond_order": 0.83, "charge": -0.92, "hydrogen_bonds_accepted": 0}, {"atoms": "Si2–O11", "group": "O(P)", "length_ang": 1.628, "bond_order": 0.73, "charge": -0.99, "hydrogen_bonds_accepted": 0}]}], "another_path": {"mechanism": "associative: the centre takes a new group, and the bond breaks afterwards", "points": ["the reactants' complex", "saddle 1", "intermediate 1", {"point": "saddle 5", "what": "Between the two ends of its descents, H26 moves from O13 to N5 and H28 moves from O11 to O13.", "unstable_mode_per_cm": "1055i", "that_mode_mostly_changes": ["N5–H26", "O13–H26"], "free_energy_at_25_C_kJ_per_mol": {"ωB97M-V": 1.8, "PBE0-D3(BJ)": -17.8, "r²SCAN-D4": -23.4, "LC-ωPBE-D3(BJ)": -15.3, "ωB97M-V in C-PCM": 28.6}, "energy_without_thermal_terms_by_ωB97M-V_kJ_per_mol": -87.3, "centre": "Si2", "centre's_charge": 1.81, "centre's_neighbours": [{"atoms": "Si2–N5", "group": "NH(Si), which leaves", "length_ang": 1.794, "bond_order": 0.63, "charge": -1.08, "hydrogen_bonds_accepted": 1}, {"atoms": "Si2–N1", "group": "NH₃", "length_ang": 1.953, "bond_order": 0.46, "charge": -0.76, "hydrogen_bonds_accepted": 0, "angle_from_the_leaving_atom": 91}, {"atoms": "Si2–N3", "group": "NH₃", "length_ang": 1.945, "bond_order": 0.48, "charge": -0.77, "hydrogen_bonds_accepted": 0, "angle_from_the_leaving_atom": 92}, {"atoms": "Si2–O4", "group": "OH", "length_ang": 1.652, "bond_order": 0.77, "charge": -0.89, "hydrogen_bonds_accepted": 0, "angle_from_the_leaving_atom": 119}, {"atoms": "Si2–O10", "group": "O(P)", "length_ang": 1.646, "bond_order": 0.72, "charge": -1.0, "hydrogen_bonds_accepted": 0, "angle_from_the_leaving_atom": 115}], "other_changing_bonds": [{"atoms": "N5–H26", "length_ang": 1.298, "bond_order": 0.42}, {"atoms": "O11–H28", "length_ang": 1.406, "bond_order": 0.27}, {"atoms": "O13–H26", "length_ang": 1.224, "bond_order": 0.42}, {"atoms": "O13–H28", "length_ang": 1.074, "bond_order": 0.58}]}, {"point": "intermediate 4", "what": "an adduct", "molecules": "Si₂H₁₂PN₃O₅ + 2 H₂O", "free_energy_at_25_C_kJ_per_mol": {"ωB97M-V": -3.9, "PBE0-D3(BJ)": -16.6, "r²SCAN-D4": -18.4, "LC-ωPBE-D3(BJ)": -16.7, "ωB97M-V in C-PCM": 21.2}, "energy_without_thermal_terms_by_ωB97M-V_kJ_per_mol": -105.6, "centre": "Si2", "centre's_charge": 1.81, "centre's_neighbours": [{"atoms": "Si2–N5", "group": "NH₂(Si), which leaves", "length_ang": 1.841, "bond_order": 0.56, "charge": -0.98, "hydrogen_bonds_accepted": 0}, {"atoms": "Si2–N1", "group": "NH₃", "length_ang": 1.954, "bond_order": 0.47, "charge": -0.77, "hydrogen_bonds_accepted": 0, "angle_from_the_leaving_atom": 90}, {"atoms": "Si2–N3", "group": "NH₃", "length_ang": 1.919, "bond_order": 0.49, "charge": -0.77, "hydrogen_bonds_accepted": 0, "angle_from_the_leaving_atom": 92}, {"atoms": "Si2–O4", "group": "OH", "length_ang": 1.648, "bond_order": 0.78, "charge": -0.88, "hydrogen_bonds_accepted": 0, "angle_from_the_leaving_atom": 117}, {"atoms": "Si2–O10", "group": "O(P)", "length_ang": 1.634, "bond_order": 0.75, "charge": -1.0, "hydrogen_bonds_accepted": 0, "angle_from_the_leaving_atom": 114}]}, {"point": "saddle 6", "what": "Between the two ends of its descents, H16 moves from N3 to O13 and H29 moves from O13 to O10.", "unstable_mode_per_cm": "982i", "that_mode_mostly_changes": ["N3–H16", "O13–H16"], "free_energy_at_25_C_kJ_per_mol": {"ωB97M-V": 3.0, "PBE0-D3(BJ)": -15.8, "r²SCAN-D4": -21.8, "LC-ωPBE-D3(BJ)": -12.6, "ωB97M-V in C-PCM": 26.7}, "energy_without_thermal_terms_by_ωB97M-V_kJ_per_mol": -89.5, "centre": "Si2", "centre's_charge": 1.82, "centre's_neighbours": [{"atoms": "Si2–N5", "group": "NH₂(Si), which leaves", "length_ang": 1.938, "bond_order": 0.47, "charge": -0.94, "hydrogen_bonds_accepted": 0}, {"atoms": "Si2–N1", "group": "NH₃", "length_ang": 1.964, "bond_order": 0.46, "charge": -0.77, "hydrogen_bonds_accepted": 0, "angle_from_the_leaving_atom": 179}, {"atoms": "Si2–N3", "group": "NH₂", "length_ang": 1.795, "bond_order": 0.65, "charge": -0.9, "hydrogen_bonds_accepted": 1, "angle_from_the_leaving_atom": 92}, {"atoms": "Si2–O4", "group": "OH", "length_ang": 1.649, "bond_order": 0.76, "charge": -0.88, "hydrogen_bonds_accepted": 0, "angle_from_the_leaving_atom": 89}, {"atoms": "Si2–O11", "group": "O(P)", "length_ang": 1.644, "bond_order": 0.71, "charge": -1.0, "hydrogen_bonds_accepted": 0, "angle_from_the_leaving_atom": 91}], "other_changing_bonds": [{"atoms": "N3–H16", "length_ang": 1.296, "bond_order": 0.43}, {"atoms": "O10–H29", "length_ang": 1.523, "bond_order": 0.2}, {"atoms": "O13–H16", "length_ang": 1.227, "bond_order": 0.42}, {"atoms": "O13–H29", "length_ang": 1.035, "bond_order": 0.64}]}, {"point": "intermediate 5", "what": "an adduct", "molecules": "Si₂H₁₂PN₃O₅ + 2 H₂O", "free_energy_at_25_C_kJ_per_mol": {"ωB97M-V": -39.6, "PBE0-D3(BJ)": -47.2, "r²SCAN-D4": -49.0, "LC-ωPBE-D3(BJ)": -48.6, "ωB97M-V in C-PCM": -27.9}, "energy_without_thermal_terms_by_ωB97M-V_kJ_per_mol": -137.8, "centre": "Si2", "centre's_charge": 1.79, "centre's_neighbours": [{"atoms": "Si2–N5", "group": "NH₂(Si), which leaves", "length_ang": 1.952, "bond_order": 0.46, "charge": -0.93, "hydrogen_bonds_accepted": 0}, {"atoms": "Si2–N1", "group": "NH₃", "length_ang": 1.966, "bond_order": 0.45, "charge": -0.76, "hydrogen_bonds_accepted": 0, "angle_from_the_leaving_atom": 178}, {"atoms": "Si2–N3", "group": "NH₂", "length_ang": 1.725, "bond_order": 0.8, "charge": -1.01, "hydrogen_bonds_accepted": 1, "angle_from_the_leaving_atom": 92}, {"atoms": "Si2–O4", "group": "OH", "length_ang": 1.659, "bond_order": 0.73, "charge": -0.89, "hydrogen_bonds_accepted": 0, "angle_from_the_leaving_atom": 88}, {"atoms": "Si2–O11", "group": "O(P)", "length_ang": 1.669, "bond_order": 0.65, "charge": -0.99, "hydrogen_bonds_accepted": 0, "angle_from_the_leaving_atom": 91}]}, {"point": "held point 1", "what": "No lower saddle was found for this part, in which Si2–N5 breaks. In its place this is the structure relaxed with Si2–N5 held apart, from which DFT falls to the bonded side when it's let go.", "force_left_on_that_bond_eV_per_ang": 0.08, "free_energy_at_25_C_kJ_per_mol": {"ωB97M-V": -21.8, "PBE0-D3(BJ)": -25.4, "r²SCAN-D4": -29.4, "LC-ωPBE-D3(BJ)": -23.2, "ωB97M-V in C-PCM": -11.1}, "energy_without_thermal_terms_by_ωB97M-V_kJ_per_mol": -99.0, "centre": "Si2", "centre's_charge": 1.88, "centre's_neighbours": [{"atoms": "Si2–N5", "group": "NH₂(Si), which leaves", "length_ang": 3.417, "bond_order": 0, "charge": -1.03, "hydrogen_bonds_accepted": 0}, {"atoms": "Si2–N1", "group": "NH₂", "length_ang": 1.677, "bond_order": 0.9, "charge": -1.05, "hydrogen_bonds_accepted": 0, "angle_from_the_leaving_atom": 75}, {"atoms": "Si2–N3", "group": "NH₃", "length_ang": 1.835, "bond_order": 0.55, "charge": -0.8, "hydrogen_bonds_accepted": 0, "angle_from_the_leaving_atom": 174}, {"atoms": "Si2–O4", "group": "OH", "length_ang": 1.613, "bond_order": 0.82, "charge": -0.91, "hydrogen_bonds_accepted": 0, "angle_from_the_leaving_atom": 79}, {"atoms": "Si2–O11", "group": "O(P)", "length_ang": 1.626, "bond_order": 0.72, "charge": -0.99, "hydrogen_bonds_accepted": 0, "angle_from_the_leaving_atom": 73}]}, "the products' complex"]}, "a_third_path": {"mechanism": "associative: the centre takes a new group, and the bond breaks afterwards", "points": ["the reactants' complex", "saddle 1", "intermediate 1", {"point": "saddle 7", "what": "Between the two ends of its descents, H28 moves from O13 to O11 and H29 moves from N3 to O13.", "unstable_mode_per_cm": "716i", "that_mode_mostly_changes": ["O11–H28", "O13–H28"], "free_energy_at_25_C_kJ_per_mol": {"ωB97M-V": -26.1, "PBE0-D3(BJ)": -36.2, "r²SCAN-D4": -43.0, "LC-ωPBE-D3(BJ)": -32.9, "ωB97M-V in C-PCM": -20.7}, "energy_without_thermal_terms_by_ωB97M-V_kJ_per_mol": -113.3, "centre": "Si2", "centre's_charge": 1.76, "centre's_neighbours": [{"atoms": "Si2–N5", "group": "NH(Si), which leaves", "length_ang": 1.728, "bond_order": 0.77, "charge": -1.18, "hydrogen_bonds_accepted": 0}, {"atoms": "Si2–N1", "group": "NH₃", "length_ang": 1.995, "bond_order": 0.42, "charge": -0.77, "hydrogen_bonds_accepted": 0, "angle_from_the_leaving_atom": 91}, {"atoms": "Si2–N3", "group": "NH₂", "length_ang": 1.764, "bond_order": 0.71, "charge": -1.0, "hydrogen_bonds_accepted": 1, "angle_from_the_leaving_atom": 122}, {"atoms": "Si2–O4", "group": "OH", "length_ang": 1.67, "bond_order": 0.72, "charge": -0.93, "hydrogen_bonds_accepted": 0, "angle_from_the_leaving_atom": 121}, {"atoms": "Si2–O7", "group": "O(P)", "length_ang": 1.812, "bond_order": 0.48, "charge": -0.97, "hydrogen_bonds_accepted": 0, "angle_from_the_leaving_atom": 89}], "other_changing_bonds": [{"atoms": "N3–H29", "length_ang": 1.705, "bond_order": 0.16}, {"atoms": "O11–H28", "length_ang": 1.243, "bond_order": 0.4}, {"atoms": "O13–H28", "length_ang": 1.186, "bond_order": 0.44}, {"atoms": "O13–H29", "length_ang": 1.024, "bond_order": 0.68}]}, {"point": "intermediate 6", "what": "an adduct", "molecules": "Si₂H₁₂PN₃O₅ + 2 H₂O", "free_energy_at_25_C_kJ_per_mol": {"ωB97M-V": -30.9, "PBE0-D3(BJ)": -37.2, "r²SCAN-D4": -39.5, "LC-ωPBE-D3(BJ)": -37.1, "ωB97M-V in C-PCM": -25.5}, "energy_without_thermal_terms_by_ωB97M-V_kJ_per_mol": -122.4, "centre": "Si2", "centre's_charge": 1.76, "centre's_neighbours": [{"atoms": "Si2–N5", "group": "NH(Si), which leaves", "length_ang": 1.727, "bond_order": 0.78, "charge": -1.18, "hydrogen_bonds_accepted": 0}, {"atoms": "Si2–N1", "group": "NH₂", "length_ang": 1.748, "bond_order": 0.75, "charge": -1.0, "hydrogen_bonds_accepted": 1, "angle_from_the_leaving_atom": 124}, {"atoms": "Si2–N3", "group": "NH₃", "length_ang": 2.02, "bond_order": 0.41, "charge": -0.77, "hydrogen_bonds_accepted": 0, "angle_from_the_leaving_atom": 90}, {"atoms": "Si2–O4", "group": "OH", "length_ang": 1.687, "bond_order": 0.67, "charge": -0.87, "hydrogen_bonds_accepted": 1, "angle_from_the_leaving_atom": 119}, {"atoms": "Si2–O11", "group": "O(P)", "length_ang": 1.777, "bond_order": 0.5, "charge": -0.97, "hydrogen_bonds_accepted": 0, "angle_from_the_leaving_atom": 90}]}, {"point": "saddle 8", "what": "Between the two ends of its descents, H18 moves from O12 to N5 and H27 moves from O7 to O12.", "unstable_mode_per_cm": "915i", "that_mode_mostly_changes": ["N5–H18", "O12–H18"], "free_energy_at_25_C_kJ_per_mol": {"ωB97M-V": 3.0, "PBE0-D3(BJ)": -10.0, "r²SCAN-D4": -14.3, "LC-ωPBE-D3(BJ)": -8.3, "ωB97M-V in C-PCM": 14.4}, "energy_without_thermal_terms_by_ωB97M-V_kJ_per_mol": -85.0, "centre": "Si2", "centre's_charge": 1.76, "centre's_neighbours": [{"atoms": "Si2–N5", "group": "NH(Si), which leaves", "length_ang": 1.814, "bond_order": 0.6, "charge": -1.08, "hydrogen_bonds_accepted": 1}, {"atoms": "Si2–N1", "group": "NH₃", "length_ang": 1.996, "bond_order": 0.42, "charge": -0.77, "hydrogen_bonds_accepted": 0, "angle_from_the_leaving_atom": 89}, {"atoms": "Si2–N3", "group": "NH₂", "length_ang": 1.703, "bond_order": 0.86, "charge": -1.03, "hydrogen_bonds_accepted": 0, "angle_from_the_leaving_atom": 121}, {"atoms": "Si2–O4", "group": "OH", "length_ang": 1.678, "bond_order": 0.7, "charge": -0.89, "hydrogen_bonds_accepted": 1, "angle_from_the_leaving_atom": 115}, {"atoms": "Si2–O11", "group": "O(P)", "length_ang": 1.771, "bond_order": 0.53, "charge": -0.99, "hydrogen_bonds_accepted": 0, "angle_from_the_leaving_atom": 89}], "other_changing_bonds": [{"atoms": "N5–H18", "length_ang": 1.34, "bond_order": 0.39}, {"atoms": "O7–H27", "length_ang": 1.543, "bond_order": 0.18}, {"atoms": "O12–H18", "length_ang": 1.188, "bond_order": 0.45}, {"atoms": "O12–H27", "length_ang": 1.025, "bond_order": 0.66}]}, "intermediate 5", "held point 1", "the products' complex"]}, "net_reaction": {"about": "That bond's reaction with the neutral reagent, between separate molecules in the continuum with no explicit water, each at 1 mol/L but for water, which is pure. The form of N[Si](N)(O)OP(=O)(O)O that is used has NH₃(Si) and O(P) in place of the named form's NH₂(Si) and OH(P), since none was found that is clearly lower by ωB97M-V. Against eight measured equilibria, ωB97M-V's net reactions are 28 kJ/mol (109%) too favourable for the four in which HF replaces a borate's OH, and 6 (47%) off on average for the rest.", "smiles": "N[Si](N)(O)N[SiH3] + O=P(O)(O)O >> N[SiH3] + N[Si](N)(O)OP(=O)(O)O", "free_energy_at_25_C_kJ_per_mol": {"ωB97M-V": -62.8, "PBE0-D3(BJ)": -65.2, "r²SCAN-D4": -69.1, "LC-ωPBE-D3(BJ)": -65.9, "CCSD(T)": -62.4, "ωB97M-V in C-PCM": -55.9}, "energy_without_thermal_terms_by_ωB97M-V_kJ_per_mol": -71.7}, "other_saddles_or_held_points": {"about": "These are the structures' own B3LYP-D4 energies, with no thermal terms, above the reactants' complex. None is on the paths above.", "list": [{"between": ["intermediate 1", "an adduct"], "is_a_saddle": true, "energy_kJ_per_mol": -8.8, "changing_bonds_ang": ["O–H 1.39", "O–H 1.09"]}]}, "starts_in_the_search": 10558, "doubts": ["Some of these results are doubtful; see the notes after them."], "series": ["Si–NHSiH₃, with NH₂ or OH on the centre, in which what changes is the number of OH groups on the centre", "Si(NH₂)₂(OH)–NHSiH₃ with each etchant"], "structures_ang": {"the separate cluster": ["N -0.468 0.579 2.081", "Si -0.015 0.574 0.437", "N 1.290 1.677 0.331", "O -1.118 1.071 -0.710", "N 0.180 -1.072 -0.034", "Si -0.251 -1.839 -1.521", "H -0.494 1.441 2.620", "H -1.112 -0.114 2.453", "H 1.650 1.953 -0.581", "H 2.042 1.643 1.017", "H -1.260 2.024 -0.802", "H 0.674 -1.667 0.631", "H -1.722 -1.955 -1.709", "H 0.326 -3.207 -1.509", "H 0.279 -1.109 -2.703"], "the reactants' complex": ["N -2.326 2.249 -1.732", "Si -1.386 0.980 -1.155", "N 0.012 0.550 -2.287", "O -2.309 -0.355 -1.192", "N -0.556 1.370 0.272", "Si -1.191 1.835 1.818", "O 1.100 -3.868 -0.139", "P 0.324 -2.457 -0.136", "O 1.246 -1.511 -0.863", "O 0.162 -2.055 1.391", "O -1.064 -2.623 -0.690", "O 2.391 0.579 0.373", "O 2.209 -0.933 2.612", "H -3.057 2.122 -2.428", "H -2.042 3.220 -1.634", "H 0.678 1.320 -2.427", "H -0.317 0.269 -3.219", "H -1.882 -1.243 -0.997", "H 0.460 1.215 0.265", "H -2.670 1.790 1.735", "H -0.722 0.908 2.879", "H -0.769 3.208 2.199", "H 0.607 -4.592 0.284", "H 0.551 -0.260 -1.887", "H 3.220 0.849 -0.049", "H 2.068 -0.210 -0.136", "H 2.404 -0.261 1.911", "H 1.891 -0.427 3.375", "H 0.968 -1.670 1.857"], "saddle 1": ["N -1.453 -0.254 1.229", "Si 0.273 -0.273 1.123", "N 0.736 -0.356 2.959", "O 0.883 1.224 0.884", "N 1.021 -1.710 0.632", "Si 1.070 -2.566 -0.888", "O -1.404 1.607 -2.374", "P -1.235 0.031 -2.152", "O -1.316 -0.619 -3.490", "O -2.473 -0.418 -1.250", "O 0.017 -0.203 -1.314", "O -1.040 3.030 -0.142", "O 2.155 1.367 -1.466", "H -1.854 -1.041 1.745", "H -1.852 0.608 1.610", "H 0.357 -1.184 3.436", "H 1.753 -0.367 3.111", "H 1.426 1.385 0.062", "H 1.511 -2.213 1.373", "H 1.719 -3.856 -0.509", "H 1.934 -1.969 -1.930", "H -0.257 -2.918 -1.438", "H -1.293 2.150 -1.539", "H 0.379 0.461 3.470", "H -1.835 3.041 0.412", "H -0.394 2.479 0.350", "H 1.396 0.762 -1.673", "H 1.972 2.181 -1.960", "H -2.196 -0.381 -0.271"], "intermediate 1": ["N 1.724 -0.646 1.043", "Si 0.002 0.208 0.651", "N -1.687 1.081 0.139", "O -0.631 -1.198 0.034", "N -0.170 0.693 2.290", "Si -1.378 1.551 3.200", "O 0.778 1.213 -0.444", "P 1.465 0.984 -1.880", "O 2.322 2.168 -2.178", "O 0.236 1.014 -2.906", "O 2.104 -0.385 -1.878", "O -1.513 -0.998 -2.652", "O 1.008 -2.818 -1.391", "H 2.189 -0.878 0.154", "H 1.657 -1.507 1.596", "H -1.805 0.998 -0.876", "H -2.530 0.665 0.549", "H -0.389 0.234 -2.853", "H 0.592 0.395 2.900", "H -2.699 0.872 3.141", "H -1.576 2.929 2.681", "H -0.911 1.609 4.604", "H -0.018 -1.910 -0.276", "H -1.715 2.088 0.330", "H 2.364 -0.020 1.543", "H -1.353 -1.202 -1.706", "H 1.709 -3.360 -0.998", "H 1.459 -1.986 -1.688", "H -1.235 -1.795 -3.129"], "saddle 2": ["N 0.594 -1.386 0.120", "Si -0.610 0.105 0.425", "N -1.566 1.794 0.660", "O 0.242 0.335 1.878", "N -1.982 -0.886 0.842", "Si -3.212 -1.499 -0.190", "O 0.888 1.494 -0.536", "P 0.245 1.139 -1.876", "O -0.306 2.190 -2.773", "O -0.897 0.171 -1.305", "O 1.268 0.242 -2.714", "O 3.050 0.339 1.547", "O 3.326 -0.407 -1.098", "H 0.189 -2.030 -0.565", "H 0.727 -1.917 0.985", "H -2.295 1.901 -0.052", "H -2.044 1.831 1.566", "H 3.385 1.233 1.718", "H -2.062 -1.140 1.825", "H -4.173 -2.264 0.647", "H -2.690 -2.413 -1.244", "H -3.964 -0.426 -0.896", "H 0.030 1.114 2.411", "H -0.965 2.621 0.596", "H 1.531 -1.146 -0.225", "H 2.078 0.401 1.697", "H 3.318 -0.106 -0.154", "H 2.045 -0.068 -2.170", "H 3.848 -1.222 -1.119"], "intermediate 2": ["N 0.103 -1.559 -0.347", "Si -0.958 0.074 -0.083", "N -2.104 1.670 0.044", "O -2.247 -0.879 0.500", "N -0.170 0.410 1.484", "Si -0.563 -0.337 2.992", "O 0.275 1.118 -0.988", "P -0.304 0.843 -2.423", "O -0.756 1.991 -3.247", "O -1.448 -0.096 -1.882", "O 0.782 0.007 -3.218", "O 2.648 -0.047 0.936", "O 2.895 -0.559 -1.750", "H -0.369 -2.198 -0.992", "H 0.217 -2.067 0.534", "H -2.609 1.670 0.934", "H -1.585 2.551 -0.008", "H 3.108 0.751 1.236", "H 0.092 1.393 1.587", "H 0.391 0.157 4.021", "H -0.412 -1.809 2.869", "H -1.937 -0.063 3.498", "H -2.727 -1.381 -0.173", "H -2.813 1.698 -0.695", "H 1.043 -1.410 -0.724", "H 1.695 0.110 1.156", "H 2.863 -0.337 -0.783", "H 1.582 -0.270 -2.669", "H 3.307 -1.434 -1.808"], "saddle 3": ["N -0.520 -0.766 2.017", "Si -0.079 -0.439 0.094", "N -1.937 -0.970 -0.213", "O 0.571 -2.012 0.018", "N 0.191 -0.241 -1.722", "Si 0.534 -1.630 -2.737", "O -0.667 1.277 0.278", "P 0.734 1.857 0.773", "O 1.355 2.816 -0.249", "O 0.675 2.435 2.155", "O 1.418 0.422 0.665", "O -1.597 1.682 3.448", "O 1.946 1.563 -2.235", "H -1.063 -0.013 2.468", "H -1.032 -1.640 2.171", "H -2.036 -1.990 -0.258", "H -2.583 -0.642 0.512", "H -0.759 2.029 3.051", "H -0.548 0.332 -2.141", "H 1.921 -2.103 -2.533", "H 0.417 -1.159 -4.145", "H -0.414 -2.760 -2.573", "H 0.999 -2.370 0.806", "H -2.305 -0.605 -1.096", "H 0.344 -0.846 2.561", "H 2.855 1.228 -2.153", "H -1.414 1.603 4.395", "H 1.730 2.216 -1.329", "H 1.263 0.727 -2.031"], "intermediate 3": ["N 0.193 -1.477 -0.377", "Si -0.968 0.085 -0.198", "N -2.141 1.615 0.088", "O -2.146 -0.844 0.605", "N -0.013 0.540 1.423", "Si -0.472 -0.291 2.963", "O 0.181 1.128 -1.086", "P -0.430 0.819 -2.546", "O -1.038 2.024 -3.196", "O -1.543 -0.140 -1.873", "O 0.564 0.039 -3.375", "O 2.779 0.247 0.785", "O 2.707 -0.592 -1.874", "H -0.243 -2.153 -1.011", "H 0.371 -1.984 0.495", "H -2.911 1.579 -0.587", "H -2.578 1.635 1.014", "H 3.244 -0.433 1.294", "H -0.063 1.557 1.566", "H 0.503 0.164 3.980", "H -0.339 -1.743 2.744", "H -1.835 0.125 3.334", "H -2.239 -1.771 0.346", "H -1.675 2.517 -0.050", "H 1.113 -1.257 -0.788", "H 1.007 0.393 1.232", "H 2.837 -0.051 -0.151", "H 1.972 -0.369 -2.509", "H 3.161 -1.362 -2.246"], "saddle 4": ["N -0.850 -0.814 -1.404", "Si 0.438 -0.242 -0.144", "N 1.583 0.480 -1.386", "O 0.852 -1.829 0.081", "N -2.218 -1.355 1.422", "Si -1.653 -2.751 2.274", "O -0.614 1.057 0.252", "P 0.166 1.505 1.621", "O -0.677 1.262 2.828", "O 0.798 2.859 1.468", "O 1.225 0.317 1.338", "O 2.859 2.772 -0.285", "O -0.451 1.527 -3.151", "H -0.545 -1.606 -1.980", "H -1.666 -1.128 -0.860", "H 2.229 -0.213 -1.782", "H 1.050 0.895 -2.177", "H 3.671 2.597 0.214", "H -3.162 -1.390 1.035", "H -2.531 -3.197 3.396", "H -1.547 -3.889 1.327", "H -0.323 -2.431 2.842", "H 1.419 -2.000 0.847", "H 2.163 1.257 -0.987", "H -1.144 -0.057 -2.037", "H -2.079 -0.454 1.883", "H 2.151 2.883 0.404", "H -0.718 2.431 -2.919", "H -0.426 1.515 -4.120"], "the products' complex": ["N 1.952 1.519 -0.759", "Si 0.127 1.314 -0.605", "N -0.646 2.795 -0.598", "O -0.326 0.429 -1.870", "N -2.037 -2.261 0.088", "Si -3.344 -1.142 -0.251", "O 1.412 -0.039 2.842", "P 0.706 -0.620 1.657", "O 1.529 -1.384 0.655", "O -0.541 -1.454 2.155", "O 0.001 0.610 0.857", "O 0.538 -2.053 -1.727", "O 2.807 2.127 1.861", "H 2.425 0.635 -0.992", "H 2.216 2.197 -1.484", "H 2.375 1.360 2.316", "H -0.644 3.412 0.210", "H 0.987 -1.918 -0.847", "H -1.136 -1.802 1.389", "H -2.864 0.240 -0.037", "H -3.862 -1.252 -1.640", "H -4.434 -1.452 0.704", "H -0.005 -0.520 -1.940", "H -0.924 3.268 -1.455", "H 2.369 1.841 0.153", "H -1.315 -2.317 -0.639", "H 1.230 -2.333 -2.345", "H -2.350 -3.216 0.278", "H 3.756 2.018 2.022"], "saddle 5": ["N -0.048 -2.438 -0.208", "Si -0.954 -0.715 -0.054", "N -1.954 0.950 0.041", "O -2.162 -1.561 0.691", "N 0.388 -0.054 0.935", "Si 0.570 -0.509 2.652", "O -0.251 1.923 -1.991", "P -0.026 0.566 -2.658", "O -0.665 0.406 -4.011", "O -0.780 -0.526 -1.680", "O 1.455 0.148 -2.629", "O 0.968 2.713 0.257", "O 2.482 -0.346 -0.431", "H 0.074 -2.943 0.676", "H 0.877 -2.370 -0.644", "H -2.042 1.367 0.973", "H -1.476 1.628 -0.583", "H 0.570 2.494 -0.630", "H 0.412 0.987 0.880", "H -0.583 -0.001 3.426", "H 1.830 0.095 3.131", "H 0.627 -1.985 2.718", "H -2.958 -1.099 0.991", "H -2.906 0.847 -0.329", "H -0.600 -3.057 -0.812", "H 1.500 -0.244 0.292", "H 0.454 3.466 0.585", "H 2.094 -0.104 -1.403", "H 3.103 0.359 -0.186"], "intermediate 4": ["N 0.091 -2.293 -0.353", "Si -0.965 -0.663 -0.127", "N -2.049 0.905 0.093", "O -2.200 -1.511 0.559", "N 0.326 0.006 1.003", "Si 0.251 -0.410 2.776", "O -0.458 2.202 -1.791", "P -0.089 0.947 -2.592", "O -0.777 0.844 -3.929", "O -0.700 -0.318 -1.702", "O 1.414 0.699 -2.625", "O 0.734 2.729 0.516", "O 2.474 -0.666 -0.658", "H 0.157 -2.901 0.471", "H 1.057 -2.071 -0.636", "H -1.633 1.669 -0.478", "H -2.987 0.733 -0.284", "H 1.694 2.829 0.436", "H 0.394 1.060 0.911", "H 1.435 0.212 3.396", "H 0.278 -1.883 2.858", "H -1.015 0.156 3.276", "H -2.142 -2.471 0.675", "H -2.185 1.238 1.053", "H -0.308 -2.867 -1.104", "H 1.257 -0.283 0.602", "H 0.393 2.634 -0.420", "H 2.155 -0.102 -1.431", "H 3.398 -0.428 -0.498"], "saddle 6": ["N -0.644 0.931 -2.568", "Si -0.320 0.996 -0.632", "N 1.409 0.633 -0.950", "O -0.864 2.548 -0.524", "N -0.016 1.020 1.282", "Si -1.314 1.766 2.298", "O -2.770 -2.184 0.319", "P -1.323 -1.803 0.148", "O -0.537 -1.672 1.459", "O -0.569 -2.640 -0.891", "O -1.343 -0.282 -0.480", "O 2.057 -2.234 1.621", "O 1.850 -1.849 -1.025", "H -1.646 1.022 -2.774", "H -0.362 0.026 -2.962", "H 1.646 -0.640 -1.002", "H 2.060 0.974 -0.236", "H 2.178 -3.145 1.928", "H 0.031 0.005 1.543", "H -2.616 1.426 1.698", "H -1.076 3.219 2.351", "H -1.190 1.170 3.646", "H -1.218 3.007 -1.300", "H 1.761 0.991 -1.843", "H -0.166 1.654 -3.117", "H 0.886 1.441 1.539", "H 1.067 -2.082 1.612", "H 2.137 -2.057 -0.093", "H 0.892 -2.239 -1.048"], "intermediate 5": ["N -0.297 0.967 -2.644", "Si -0.133 1.042 -0.687", "N 1.553 0.703 -0.822", "O -0.808 2.556 -0.621", "N -0.029 1.078 1.262", "Si -1.436 1.782 2.153", "O -2.920 -1.955 0.016", "P -1.462 -1.643 0.056", "O -0.774 -1.623 1.404", "O -0.715 -2.656 -0.927", "O -1.233 -0.211 -0.627", "O 1.691 -2.611 1.855", "O 1.887 -2.177 -0.866", "H -1.274 1.052 -2.945", "H 0.031 0.065 -3.009", "H 1.826 -1.191 -0.893", "H 2.178 0.889 -0.039", "H 2.161 -1.969 2.408", "H 0.046 0.083 1.550", "H -2.673 1.381 1.461", "H -1.260 3.245 2.201", "H -1.400 1.214 3.519", "H -1.122 2.985 -1.430", "H 2.039 0.898 -1.695", "H 0.229 1.694 -3.143", "H 0.832 1.543 1.575", "H 0.775 -2.241 1.747", "H 2.004 -2.374 0.094", "H 0.285 -2.528 -0.951"], "held point 1": ["N 1.720 0.452 -2.177", "Si 0.993 -0.246 -0.836", "N 2.005 -1.731 -0.466", "O -0.490 -0.783 -1.173", "N -0.654 2.714 -1.292", "Si -2.254 2.221 -1.701", "O -1.043 0.855 1.906", "P 0.549 0.864 2.067", "O 0.994 -0.278 2.940", "O 0.958 2.250 2.427", "O 1.086 0.559 0.573", "O 0.614 -2.657 1.823", "O -1.769 -1.612 1.044", "H 2.735 0.473 -2.267", "H 1.293 1.282 -2.584", "H 1.597 -2.235 0.360", "H 2.039 -2.397 -1.247", "H -1.081 -1.084 -0.434", "H -0.430 2.894 -0.315", "H -2.232 1.537 -3.020", "H -3.246 3.331 -1.813", "H -2.738 1.295 -0.652", "H -1.426 -0.035 1.690", "H 0.800 -1.838 2.366", "H -2.615 -2.078 1.121", "H 0.852 -3.419 2.372", "H -0.168 3.382 -1.890", "H -1.067 -2.209 1.401", "H 2.980 -1.509 -0.223"], "saddle 7": ["N 1.662 -2.134 1.279", "Si 0.884 -0.655 0.190", "N 0.798 0.356 1.634", "O -0.396 -1.698 -0.054", "N 2.267 -0.669 -0.846", "Si 2.516 0.305 -2.253", "O 0.183 0.678 -0.817", "P -1.245 1.191 -1.127", "O -2.223 0.053 -1.265", "O -1.019 1.956 -2.512", "O -1.671 2.243 -0.087", "O -3.420 -0.634 1.128", "O -1.728 1.200 2.099", "H 2.581 -1.916 1.679", "H 1.051 -2.387 2.062", "H 1.066 1.326 1.455", "H 1.307 0.047 2.462", "H -1.137 -1.314 -0.565", "H 3.032 -1.305 -0.631", "H 2.570 1.764 -1.979", "H 1.514 0.079 -3.325", "H 3.845 -0.092 -2.797", "H 1.777 -2.986 0.722", "H -3.111 -0.412 0.215", "H -1.828 2.349 -2.883", "H -2.385 0.465 1.927", "H -4.350 -0.362 1.159", "H -1.739 1.778 1.064", "H -0.799 0.772 2.063"], "intermediate 6": ["N -1.555 -0.324 1.436", "Si 0.068 -0.255 0.793", "N 0.741 -0.039 2.685", "O 0.681 1.275 0.432", "N 1.100 -1.626 0.593", "Si 1.268 -2.599 -0.827", "O 0.024 0.478 -3.151", "P -1.143 0.229 -2.116", "O -2.213 -0.583 -2.748", "O -1.596 1.691 -1.724", "O -0.527 -0.448 -0.870", "O -2.821 1.971 0.557", "O 2.081 1.522 -1.896", "H -2.205 -0.897 0.898", "H -1.695 -0.517 2.427", "H 0.549 -0.869 3.257", "H 1.755 0.112 2.730", "H 1.677 1.464 -0.994", "H 1.673 -1.926 1.379", "H 2.260 -3.656 -0.489", "H 1.789 -1.857 -2.002", "H 0.013 -3.279 -1.240", "H -2.373 1.202 1.020", "H 0.310 0.752 3.176", "H -2.501 2.768 1.008", "H 1.066 1.805 1.143", "H 2.832 0.908 -1.880", "H 0.854 0.884 -2.741", "H -2.111 1.813 -0.857"], "saddle 8": ["N 0.039 1.807 1.885", "Si 0.217 1.021 0.059", "N 0.279 2.594 -0.588", "O 1.549 0.226 0.702", "N -1.367 0.174 0.309", "Si -2.564 0.240 -1.013", "O 0.424 -2.259 -1.767", "P 0.985 -0.944 -2.267", "O 0.984 -0.743 -3.748", "O 2.511 -0.809 -1.681", "O 0.329 0.282 -1.546", "O -0.752 -2.268 0.503", "O 1.213 -1.999 2.292", "H -0.772 2.424 1.996", "H 0.866 2.363 2.122", "H 0.200 3.453 -0.054", "H 1.405 -1.124 1.877", "H -1.071 -1.125 0.458", "H 3.038 -1.619 -1.780", "H -2.452 1.496 -1.783", "H -3.895 0.173 -0.363", "H -2.389 -0.928 -1.899", "H 2.113 -0.205 0.028", "H 0.352 2.756 -1.587", "H -0.035 1.090 2.614", "H -1.832 0.413 1.190", "H -0.250 -2.374 -0.384", "H -0.063 -2.313 1.226", "H 0.937 -1.801 3.200"]}, "notes_on_the_results": {"doubts": ["Another path's highest level is nearly as low, and its barrier differs by over 10 kJ/mol. Which of the two is taken is uncertain."]}, "run_times": ["search by a learned potential (OrbMol-v2) plus a model of solvation (29 atoms): 853 s on 32 vCPUs (AMD EPYC).", "convergence of saddles, with the descents to their ends, by B3LYP-D4 in C-PCM water, in PySCF, 12 runs (29 atoms): 348 to 1,542 s each on 16 vCPUs (AMD EPYC, Intel Xeon).", "relaxation of the lowest candidates by B3LYP-D4 in C-PCM water, in PySCF, 9 runs (29 atoms): 69 to 672 s each on 16 vCPUs (AMD EPYC, Intel Xeon).", "vibrations by B3LYP-D4 in C-PCM water, in PySCF, 18 runs (29 atoms): 555 to 833 s each on 32 vCPUs (AMD EPYC, Intel Xeon).", "def2-TZVPD single points in PySCF, in four functionals in SMD water, and in ωB97M-V also in C-PCM and a vacuum, 19 runs (29 atoms): 539 to 997 s each on 8 vCPUs (AMD EPYC, Intel Xeon).", "search by a learned potential (OrbMol-v2) plus a model of solvation, 3 runs (14 to 16 atoms): 66 to 445 s each on 16 vCPUs (AMD EPYC).", "relaxation of the lowest candidates by B3LYP-D4 in C-PCM water, in PySCF, 4 runs (7 to 15 atoms): 19 to 186 s each on 4 vCPUs (AMD EPYC).", "vibrations by B3LYP-D4 in C-PCM water, in PySCF, 3 runs (14 to 16 atoms): 88 to 172 s each on 16 vCPUs (AMD EPYC).", "search by a learned potential (OrbMol-v2) plus a model of solvation, 2 runs (7 to 8 atoms): 22 to 161 s each on 4 vCPUs (AMD EPYC).", "vibrations by B3LYP-D4 in C-PCM water, in PySCF, 2 runs (7 to 8 atoms): 32 to 79 s each on 4 vCPUs (AMD EPYC).", "relaxation of the lowest candidates by B3LYP-D4 in C-PCM water, in PySCF (16 atoms): 210 s on 8 vCPUs (AMD EPYC).", "def2-TZVPD single points in PySCF, in four functionals in SMD water, and in ωB97M-V also in C-PCM and a vacuum, 5 runs (7 to 16 atoms): 45 to 253 s each on 4 vCPUs (AMD EPYC, Intel Xeon)."]}